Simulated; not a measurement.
{"formula": "Al2GeS4", "space_group": "Cccm", "property": "relaxed structure and formation energy", "method": {"name": "r²SCAN", "program": "dft", "known_error": "On compounds other than oxides and halides in our tests, it missed measured formation enthalpies by 0.06 eV per atom and volumes by 1.6% on average. Its competing phases and elements may have used any of our builds. Put on one zero, their energies agreed within 0.13 meV per atom in nine of ten, but about one magnetic run in fifty ended in another state."}, "notes": ["A learned potential took the relaxation's first steps, and DFT finished it. No distortion of lower symmetry was looked for, except any that an order of spins or orbitals brings, so the crystal may be unstable against one.", "The hull is built from a list of measured and predicted phases of these elements, in the same method. Most of those were relaxed by a learned potential and then loosely by DFT, which in a few left the potential's cell as it was.", "A label such as S1 counts that element's sites, in the structure's order.", "The formation energy is relative to fcc Al, diamond Ge and orthorhombic S₈.", "Our list of phases has no other structure of this formula, so none was compared.", "The gap in r²SCAN is typically 20 to 30% too narrow, by our tests."], "values": {"formation_energy_eV_per_atom": -0.847, "energy_above_hull_meV_per_atom": 128, "cohesive_energy_eV_per_atom": 4.12, "band_gap_eV": 2.4, "gap_is_direct": true, "least_direct_gap_eV": 2.4, "density_g_per_cm3": 2.89, "volume_Å3_per_atom": 20.95, "magnetic_order": "none", "dimensions_of_bonding": 3, "is_polar": false, "nearest_neighbours_Å": {"Al–S": 2.25, "Ge–S": 2.93}, "neighbours": {"Al": "4 S (1 at 2.25, 2 at 2.26 and 1 at 2.29 Å) [AlS₄ tetrahedron, angles 97 to 121°]", "Ge": "8 S (4 at 2.93 and 4 at 3.00 Å)", "S1": "2 Al at 2.26 Å (82° apart) and 2 Ge at 3.00 Å", "S2": "2 Al at 2.25 and 2.29 Å (83° apart) and 2 Ge at 2.93 Å"}, "shortest_distances_of_other_pairs_Å": {"Al–Al": 2.97, "Al–Ge": 3.62}, "lowest_mixture_of_other_formulas": [{"formula": "Al2S3", "space_group": "I4_1/amd", "share_of_atoms": 0.714, "formation_energy_eV_per_atom": -1.244, "structure_is_from": "the Materials Project"}, {"formula": "GeS2", "space_group": "P2_1/c", "share_of_atoms": 0.214, "formation_energy_eV_per_atom": -0.402, "structure_is_from": "the Materials Project"}, {"formula": "Ge", "share_of_atoms": 0.071}], "energy_above_that_mixture_meV_per_atom": 128}, "structure": {"cell": {"a": 5.944, "b": 9.948, "c": 9.92}, "sites": [["Al", "8l", 0.0016, 0.265, 0], ["Ge", "4a", 0, 0, 0.25], ["S", "8k", 0.25, 0.25, 0.1719], ["S", "8l", 0.2266, 0.9201, 0]], "relaxed_in": "r²SCAN", "before_relaxation": {"source": "a guess, made by putting other elements into another crystal's structure, and relaxing or resizing it with learned potentials", "space_group": "Cccm", "cell": {"a": 5.954, "b": 9.908, "c": 9.876}, "sites": [["Al", "8l", 0.0014, 0.2653, 0], ["Ge", "4a", 0, 0, 0.25], ["S", "8k", 0.25, 0.25, 0.1726], ["S", "8l", 0.2264, 0.921, 0]]}}, "notes_on_the_results": {"notes": ["Through its 4 S, Al shares edges with 2 Al and 2 Ge, and corners with 4 Ge. Through its 8 S, Ge shares edges with 4 Al and 2 Ge, and corners with 8 Al and 4 Ge.", "The relaxed crystal is itself among the listed phases, one built by analogy with a form of PbAl₂S₄.", "No moments survive from a start with parallel spins.", "The band gap is direct, at the zone-boundary point k = (0, 1, 0). Here k is in the reciprocal axes of the conventional cell."]}, "run_times": {"relaxation_and_ground_state": ["The learned potential PET-MAD, first guess at the structure, which DFT may not use (14 atoms): 16 s on 4 vCPUs (AMD EPYC).", "r²SCAN single point (14 atoms, 32 k-points, spin-polarised): 16 s on 4 vCPUs (AMD EPYC).", "r²SCAN relaxation (14 atoms, 32 k-points, 7 steps): 12 s on 4 vCPUs (AMD EPYC).", "r²SCAN relaxation (14 atoms, 144 k-points, 3 steps): 10 s on 16 vCPUs (AMD EPYC).", "r²SCAN single point with band energies (14 atoms, 32 k-points, bands at 56 k-points): 7 s on 16 vCPUs (AMD EPYC).", "r²SCAN single point with band energies, 2 runs (14 atoms, 32 k-points): 8 s (bands at 7 k-points) and 10 s (bands at 9 k-points) on 4 vCPUs (AMD EPYC).", "Together these used 8.7 vCPU-minutes."]}}